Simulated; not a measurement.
{"formula": "RhRuS4", "space_group": "P2_1/c", "property": "magnetic ground state among collinear orders", "method": {"name": "r²SCAN", "program": "dft", "known_error": "On metals with no moment on V to Ni or in an f shell in our tests, it told rightly whether a magnet has a net moment or is an antiferromagnet in 4 of 7, gave moments to 7 of 18 that have no magnetic order, and made weak magnets' moments several times too large. Its competing phases and elements may have used any of our builds. Put on one zero, their energies agreed within 0.13 meV per atom in nine of ten, but about one magnetic run in fifty ended in another state."}, "notes": ["The moments are spins alone, and a site's is that within a sphere whose radius is about 0.4 of its atom's shortest bond.", "A label such as S1 counts that element's sites, in the structure's order."], "caution": "Some of these results are doubtful; see the notes after them.", "values": {"magnetic_order": "antiferromagnetic", "kind_of_order_is_decided_in_this_method": true, "net_moment_μB_per_formula_unit": 0.0, "site_moments_μB": {"Rh": [0.41, -0.41], "S1": [0.04, -0.04]}, "list_of_orders": [{"order": "the ground state's order (spins opposed in none of the Rh–Rh pairs at 4.03 Å, all at 5.65 Å and none at 5.69 Å)", "energy_meV_per_magnetic_atom": -5.8}, {"order": "parallel spins", "energy_meV_per_magnetic_atom": 0}, {"order": "spins opposed in 1/4 of the Rh–Rh pairs at 4.03 Å, none at 5.65 Å and half at 5.69 Å (0.3 μB on Rh)", "energy_meV_per_magnetic_atom": 13.3}, {"order": "spins opposed in half of the Rh–Rh pairs at 4.03 Å, none at 5.65 Å and half at 5.69 Å (0.3 μB on Rh)", "energy_meV_per_magnetic_atom": 13.8}, {"order": "spins opposed in all of the Rh–Rh pairs at 4.03 Å, none at 5.65 Å and none at 5.69 Å (0.2 μB on Rh)", "energy_meV_per_magnetic_atom": 15.8}]}, "structure": {"cell": {"a": 5.652, "b": 5.678, "c": 5.703, "beta": 89.45}, "sites": [["Rh", "2a", 0, 0, 0], ["Ru", "2d", 0.5, 0, 0.5], ["S", "4e", 0.1148, 0.109, 0.393], ["S", "4e", 0.3913, 0.6159, 0.3844]], "relaxed_in": "r²SCAN", "starting_structure": "a calculated one from the Materials Project"}, "ground_state": {"method": "r²SCAN", "program": "dft", "energy_above_hull_meV_per_atom": 53}, "notes_on_the_results": {"notes": ["By their coarse meshes of k-points, the list's energies can be several meV off.", "Spins are parallel out to 4.02 Å, and opposed in all of the Rh–Rh pairs at 5.65 Å and in none at 5.68 Å. The spins form alternating (100) layers, 5.7 Å apart. DFT often gives a metal weak moments that the real one lacks, so this one's may not be real.", "This is the lowest state found from 12 collinear starts. The list's distances and energies, per Rh, are from rougher runs with fewer k-points, on the structure relaxed from parallel spins. With the two compared states relaxed and with the full k-points, this state lies 4.2 meV per Rh below parallel spins. The list leaves out further states, from +16.3 up.", "The ground state leaves out spin–orbit coupling, which is strong on Rh, and can change or remove the moments, and with them the order and any gap."]}}